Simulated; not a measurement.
{"formula": "MgZnGa", "space_group": "C2/m", "property": "orbital make-up of the electronic states", "method": {"name": "r²SCAN, with Löwdin's projections of the states", "program": "our DFT code", "known_error": "In our tests on 61 crystals, our DFT code and VASP agreed within 0.05 eV on a centre and 1 point on a share nine times in ten, but another choice of orbitals often changes a share by 10 to 60% of itself, and typically moves a centre by 0.1 eV, or by 0.3 for an early metal's d and 0.7 for a metal's p."}, "notes": ["Our DFT code projects the states on free atoms' orbitals, made orthogonal by Löwdin's method, and our own script averages over energy, so counts and shares are approximate.", "A shell's centre is the mean energy of the middle 80% of its filled states, over all its element's atoms, and its marks are the means around their 10% and 90% points. Its count includes its share of the bonds, so a formally empty shell has one too.", "In our tests against measurement (in arXiv:1505.05245 and arXiv:2007.11150), r²SCAN put the d states of Zn and Cd 1.6 to 3.2 eV too high.", "Energies are from the Fermi level, and states are counted down to −17 eV. A shell may have gaps between its marks, so its centre is a mean and needn't be a level. Weight in a distant band can pull a mark far out, and the centre too.", "Densities of states are of both spins, and are converged to about 5%, except beside narrow peaks and in dips. Those at the Fermi level are averaged over about 0.1 eV, so beside a steep edge they take in its tail."], "caution": "Some of these results are doubtful; see the notes after them.", "structure": {"cell": {"a": 10.11, "b": 4.242, "c": 6.534, "beta": 131.62}, "sites": [["Mg", "4i", 0.0448, 0, 0.2963], ["Zn", "4i", 0.338, 0, 0.2935], ["Ga", "4i", 0.3369, 0, 0.8798]], "relaxed_in": "r²SCAN", "starting_structure": "a calculated one from the Alexandria database"}, "values": {"filled_shells": {"Zn 3d": {"electrons_per_atom": 10.0, "centre_eV": -7.88, "lower_mark_eV": -8.2, "upper_mark_eV": -7.5}, "Ga 4s": {"electrons_per_atom": 1.5, "centre_eV": -6.77, "lower_mark_eV": -9.7, "upper_mark_eV": -2.2}, "Ga 4p": {"electrons_per_atom": 3.3, "centre_eV": -3.36, "lower_mark_eV": -7.5, "upper_mark_eV": -0.7}}, "states_at_the_fermi_level_per_eV_per_atom": 0.27, "mean_states_per_eV_per_atom_in_ranges_from_the_fermi_level": {"−1.5 to 0 eV": 0.29, "−0.3 to 0 eV": 0.26, "0 to 0.3 eV": 0.28, "0 to 1.5 eV": 0.3}, "shares_at_the_fermi_level_percent": {"Ga 4p": 51, "Ga 4s": 8, "Zn 3d": 1, "the rest": 40}, "states_at_the_fermi_level_per_eV_per_atom_of_its_element": {"Zn 3d": 0.01, "Ga 4s": 0.061, "Ga 4p": 0.41}}, "ground_state": {"method": "r²SCAN", "program": "our DFT code", "energy_above_hull_meV_per_atom": 37, "magnetic_order": "none"}, "notes_on_the_results": {"notes": ["Within 1.5 eV of the Fermi level the density of states, per eV and atom and averaged over about 0.1 eV, is highest (0.35) at +0.50 eV. Within 1.5 eV of the Fermi level it is lowest (0.25) at −0.25 eV.", "The rest of the states lies in shells that aren't named, such as most elements' outer s, or in no orbital, as between the atoms. At the Fermi level it is so large that the named shells are a poor description. Most metals' empty p shells aren't projected on, so their neighbours' counts and shares take in part of that weight."]}, "run_times": {"this_property": ["Our DFT code, r²SCAN single point with density of states (6 atoms, 10×10×10 k-mesh, 18×18×18 k-mesh for the density of states): 37 s on 16 vCPUs (AMD EPYC)."]}}